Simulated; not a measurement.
{"material": "amorphous Hf₈₄Mg₁₆ oxynitride with 49% N", "nominal_atomic_percent": {"Hf": 33.9, "Mg": 6.46, "N": 29.23, "O": 30.42}, "how_its_cells_were_made": "The learned potential PET-MAD-S 1.6 cooled 6 melts of about 100 atoms (starting temperature 4300 to 4500 K) at 95 to 290 K/ps, with its pressure corrected to DFT's, to 45% of their starting temperature, and then to 300 K in a few ps. VASP, in r²SCAN+rVV10 without spin, then relaxed each glass's atoms and volume at 0 K. Springs kept the hot anions from pairing. So fast a quench leaves more disorder than a real glass has, and the composition may really crystallise or unmix.", "cell": "Number 3 of 6. One cell's values scatter about the glass's.", "atoms_in_the_cell": {"Hf": 34, "Mg": 7, "N": 30, "O": 30}, "structure": {"method": "A learned potential's quench, last relaxed in r²SCAN+rVV10 by our DFT code.", "cubic_cell_side_angstrom": 10.804, "positions_angstrom": {"Hf": [[3.81, 1.98, 10.64], [7.57, 8.53, 2.59], [8.8, 8.68, 5.41], [1.78, 7.8, 0.12], [10.71, 0.49, 6.08], [0.31, 3.01, 0.55], [9.56, 9.42, 0.3], [7.52, 9.52, 8.13], [2.08, 6.06, 5.89], [3.34, 5.01, 0.58], [1.44, 0.18, 9.84], [5.08, 0.96, 7.59], [0.14, 8.35, 7.97], [4.55, 9.77, 10.42], [7.38, 6.42, 7.55], [7.65, 0.83, 5.51], [5.52, 1.63, 2.49], [5.49, 3.75, 5.49], [9.69, 6.17, 10.65], [6.61, 6.9, 10.71], [6.73, 3.91, 10.23], [9.26, 3.87, 8.31], [10.7, 3.65, 5.53], [1.68, 10.73, 2.3], [7.19, 0.92, 10.6], [3.0, 1.7, 5.31], [8.35, 5.69, 4.72], [4.34, 6.64, 8.55], [4.1, 8.48, 2.52], [8.12, 3.75, 2.29], [9.11, 0.68, 2.77], [2.34, 9.22, 5.22], [5.38, 6.59, 4.85], [0.31, 5.48, 2.63]], "Mg": [[0.16, 8.25, 3.21], [3.06, 3.84, 3.33], [5.27, 9.79, 5.03], [9.46, 1.09, 8.59], [4.06, 3.88, 8.33], [1.36, 5.15, 8.69], [2.89, 9.65, 7.83]], "N": [[3.6, 10.68, 6.22], [3.39, 0.46, 9.16], [9.69, 4.41, 3.84], [6.91, 2.59, 1.05], [1.91, 7.96, 6.82], [6.7, 4.73, 4.08], [0.5, 5.14, 6.7], [9.67, 2.23, 1.7], [2.81, 9.59, 0.84], [8.97, 10.61, 6.78], [5.1, 5.41, 10.03], [8.41, 7.76, 0.55], [6.28, 7.75, 8.79], [4.4, 2.39, 4.11], [8.08, 5.43, 9.36], [9.04, 7.5, 3.63], [10.6, 10.15, 2.06], [4.03, 8.11, 4.74], [5.15, 0.67, 0.67], [8.59, 10.42, 9.64], [7.75, 9.97, 4.13], [8.97, 7.99, 7.5], [10.28, 2.33, 7.08], [6.34, 10.43, 6.61], [0.29, 7.1, 1.29], [7.19, 7.29, 5.62], [5.55, 5.46, 6.91], [0.49, 9.2, 9.95], [8.07, 2.53, 9.27], [1.67, 4.26, 1.77]], "O": [[3.55, 8.44, 9.18], [0.1, 1.57, 9.85], [9.73, 4.7, 1.22], [0.22, 6.8, 9.23], [4.82, 10.4, 3.14], [8.53, 4.82, 6.58], [5.93, 7.49, 3.04], [2.73, 3.61, 9.88], [1.68, 3.19, 4.77], [10.68, 4.28, 9.72], [0.04, 9.24, 5.22], [7.17, 5.2, 1.07], [3.83, 5.12, 4.76], [1.17, 6.53, 4.11], [6.48, 2.26, 6.44], [3.35, 6.81, 1.57], [5.28, 2.59, 9.28], [2.55, 6.2, 9.96], [5.57, 8.46, 0.81], [3.93, 2.63, 6.85], [4.24, 3.26, 1.48], [1.93, 1.41, 0.83], [7.9, 10.43, 1.41], [9.67, 1.36, 4.6], [2.1, 8.93, 3.19], [1.64, 0.41, 4.37], [7.32, 1.83, 3.53], [6.03, 10.68, 9.16], [3.04, 5.38, 7.62], [0.96, 10.47, 7.75]]}}, "density": {"method": "The volume that VASP's r²SCAN+rVV10 gave after the learned potential's quench.", "known_error": "It was 4% from the measured density (root mean square) in 45 oxide glasses and dense films.", "g_per_cm3": 9.4}, "thermal_conductivity": {"method": "Calculated by the harmonic theory of Allen and Feldman, in r²SCAN+rVV10 without spin, by our plane-wave PAW DFT code. That relaxed the cell's atoms again at its volume, to 0.003 eV/Å, and found its force constants by perturbation theory, at 500 eV and Γ. They were interpolated to 4×4×4 wavevectors, with the long-ranged forces of the Born charges. A mode's diffusivity sums its couplings to the others by the heat flux, and we gave that sum's delta function a Gaussian's standard deviation of 1.2 meV, which is four spacings of the lower half of the modes. The modes have Bose–Einstein statistics, and the structure is frozen at every temperature. Anharmonicity, the long free paths of sound waves, any electrons' heat and a film's interfaces are left out.", "known_error": "It usually reads low, and it failed its check on films. For about 55 bulk oxide glasses at room temperature, it gave a median 0.8 of the measured value, and 0.65 to 1.1 for eight in ten. About a quarter of those were measured as diffusivities, which we multiplied by our own heat capacities. For 19 oxide and nitride films the median was 0.8 too, but that range was 0.5 to 1.6, and it predicted the changes between one laboratory's films no better than assuming none. In–Zn and In–Ga–Zn oxides read 0.45 to 0.75, and no oxide of Hf or Zr could be checked. Other temperatures are nearly unchecked, and the cold values can be much lower still, as Si₃N₄'s was at 100 K.", "cautions": ["Some of these results are doubtful; see the notes after them."], "at_300_k_w_per_m_k": 0.801, "along_x_y_and_z_at_300_k_w_per_m_k": [0.761, 0.852, 0.791], "by_temperature_w_per_m_k": {"100 K": 0.4, "150 K": 0.542, "200 K": 0.655, "250 K": 0.74, "300 K": 0.801, "400 K": 0.879, "500 K": 0.922, "600 K": 0.948}, "notes_on_the_results": {"cautions": ["In this cell, the Bragg reflections are near or over our limit for a glass, so there may be some crystalline order."]}}, "dielectric_response": {"method": "Perturbation theory in r²SCAN+rVV10 by our DFT code, on a shifted 2×2×2 mesh, with the ions' part from the harmonic modes at Γ. One soft mode can dominate that part in a cell.", "known_error": "These weren't themselves checked against measurements. In 356 oxide cells both constants were a median 2% above those of a method in VASP, whose static constant erred by about 25% against measured oxides. That one was 1.6 to 1.8 times too high for five of nine films with much La or Zr, and only 0.4 to 0.6 of the four highest measured constants, those of Nb₂O₅, SrTa₂O₆, LaLuO₃ and a bismuth borate.", "electronic_dielectric_constant": 5.85, "static_dielectric_constant": 24.5, "mean_born_charges_e": {"Hf": 4.83, "Mg": 2.13, "N": -3.28, "O": -2.69}}, "notes_on_the_results": {"remarks": ["2 of the 6 melts showed Bragg peaks at first, and ended amorphous only when cooled again, faster."]}, "run_times": ["r²SCAN+rVV10 relaxation, perturbation theory with a field and Allen–Feldman sums in our DFT code (101 atoms): 977 s on 16 vCPUs (AMD EPYC)."]}